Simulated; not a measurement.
{"formula": "KSrCrF6", "space_group": "P-31c", "property": "refractive index and optical absorption", "method": {"name": "r²SCAN+U by independent particles, moved to HSE06's gap, without excitons, local fields, phonons or spin–orbit coupling", "program": "dft", "known_error": "We have no test on magnets, and in our tests on 54 other crystals with direct gaps over 1.2 eV, it missed the refractive index measured below the gap by 3% on average."}, "notes": ["In a magnet one shift for all transitions is crude, and those within an ion's own shell, which colour many such crystals, are missing.", "The onsets share the error of HSE06's gap. In our tests on 44 magnetic insulators of 3d metals, HSE06 missed the measured gap, mostly an edge of absorption, by 0.7 eV on average, and was usually too wide.", "Coordinates of k are in the reciprocal axes of the conventional cell.", "The remaining notes are on the crystal's structure and ground state.", "In our tests on five chlorides and bromides, the gap in r²SCAN with a U was up to 1.5 eV too narrow. We have tested no fluoride, whose gap may be several eV too narrow.", "r²SCAN+U can choose the wrong magnetic order, or give one to a crystal that really has none."], "caution": "The crystal's structure or ground state is in some doubt; see the notes after the results.", "values": {"refractive_index_at_long_wavelengths": 1.42, "electronic_permittivity": 2.03, "refractive_index_at_589_nm": 1.43, "refractive_index_at_589_nm_by_polarisation": {"across c": 1.44, "along c": 1.41}, "birefringence_at_long_wavelengths": 0.026, "birefringence_at_589_nm": 0.027, "abbe_number": 81, "onset_of_direct_absorption_at_1_per_μm_eV": 6.12, "onset_above_band_gap_eV": 0.09, "onset_of_direct_absorption_at_10_per_μm_eV": 8.74, "direct_absorption_at_589_nm_per_μm": 0, "efficiency_of_an_ideal_solar_cell_0.5_μm_thick_by_direct_absorption_percent": 0.0}, "structure": {"cell": {"a": 5.965, "c": 9.884}, "sites": [["K", "2b", 0, 0, 0], ["Sr", "2c", "1/3", "2/3", 0.25], ["Cr", "2d", "2/3", "1/3", 0.25], ["F", "12i", 0.0621, 0.402, 0.6423]], "relaxed_in": "r²SCAN+U (U = 1 eV on Cr)", "starting_structure": "a calculated one from the Alexandria database"}, "ground_state": {"method": "r²SCAN+U", "program": "dft", "energy_above_hull_meV_per_atom": 58, "magnetic_order": "ferromagnetic", "kind_of_order_is_decided_in_this_method": false}, "notes_on_the_results": {"notes": ["Every transition is moved up by 1.77 eV, which makes the least direct gap 6.03 eV, as in HSE06. That is also its band gap, to within 0.02 eV.", "The transition across r²SCAN+U's least direct gap, at a point near k = (0.62, −0.29, 0.27), is forbidden or nearly so: its Kane energy 2|p|²/m is under 0.01 eV. The first transition at that point whose mean Kane energy is 1 eV or more lies 2.95 eV higher.", "The polarisations' onsets lie close together: their spread, from where one reaches 1 per μm to where all do, is 0.02 eV.", "Up to 13 eV, the mean ε₂, smoothed by 0.1 eV, has peaks of 1.5 at 8.9 eV, 3.9 at 10.1 eV and 2.3 at 11.4 eV.", "The remaining notes are on the crystal's structure and ground state.", "The magnetic order is undecided, since the lowest states are too close to rank with confidence.", "The gap depends on the order: in r²SCAN+U and on the same k-points, another state, with opposed spins and no net moment, has a gap that is 0.07 eV wider."]}, "run_times": {"this_property": ["HSE06 single point with band energies (18 atoms, 32 k-points, bands at 3 k-points, spin-polarised): 30 s on 16 vCPUs (AMD EPYC).", "r²SCAN+U single point with independent-particle optics (18 atoms, 196 k-points, 160 bands, k·p interpolation between the k-points, spin-polarised): 49 s on 16 vCPUs (Intel Xeon).", "r²SCAN+U single point with independent-particle optics (18 atoms, 196 k-points, 1 k-point for the optics, 54 empty bands, spin-polarised): 24 s on 16 vCPUs (Intel Xeon).", "Together these used 27 vCPU-minutes."]}}